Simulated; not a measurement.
{"formula": "ScPd6Cu", "space_group": "Fm-3m", "property": "optical response and colour of a metal", "method": {"name": "r²SCAN", "program": "dft", "known_error": "In our tests on 21 metals, its reflectance near 633 nm missed the measured one by 4 percentage points in the median, but by 19 to 28 in copper, TiN and AuAl₂, and in an earlier test by 38 in VN."}, "notes": ["The spectrum is that of independent particles, without local fields or spin–orbit coupling. The free electrons' damping isn't calculated, but taken as 0.1 eV. The transitions between bands are smeared by 0.1 eV, and their lifetimes, which would smooth peaks and dips, are left out.", "A reflectance is a flat surface's at normal incidence, and the colour is that of its mirror reflection in daylight. They and ε are means over polarisations. The film is free-standing and has that mean ε, and the sunlight is AM1.5G. The sphere is far smaller than the wavelength, and a value for a range is a mean over photon energy. The dip is the lowest clear local minimum from 390 to 750 nm, and its place is only rough.", "The lowest plasmon is taken as the first energy at which ε₁ rises through zero with an ε₂ under 2, or under 5 if that zero is sharp. The strongest peak of energy loss can lie far higher. Over 8 eV ε₁ often grazes zero, so the plasmon can be many eV wide, and another zero could have counted. Its energy hasn't been tested against measurement."], "values": {"unscreened_plasma_energy_of_free_electrons_eV": 5.12, "lowest_plasmon_eV": 8.69, "interband_onset_eV": null, "reflectance_percent": {"450 nm": 63, "550 nm": 56, "633 nm": 54, "650 nm": 54}, "permittivity_at_633_nm": {"ε1": -0.16, "ε2": 20}, "dip_in_reflectance": {"wavelength_nm": 620, "reflectance_percent": 54}, "interband_ε2": {"0.5 eV": 68, "0.75 eV": 31, "1 eV": 31, "1.25 eV": 27, "1.5 eV": 21, "2 eV": 20, "3 eV": 10, "5 eV": 7.2}, "plasmonic_quality_−ε1/ε2_at_633_nm": 0.01, "colour_CIELAB": {"L*": 80, "a*": -2, "b*": -5, "C*": 6}, "sunlight_absorbed_by_an_opaque_piece_percent": 36, "daylight_through_a_10_nm_film_percent": 20, "absorption_of_a_small_sphere_in_water_um2_per_um3": {"400 to 700 nm": 15, "700 to 1350 nm": 5.6}, "mean_interband_ε2_from_800_to_2500_nm": 32}, "structure": {"cell": {"a": 7.825}, "sites": [["Sc", "4a", 0, 0, 0], ["Pd", "24d", 0, 0.25, 0.25], ["Cu", "4b", 0.5, 0.5, 0.5]], "relaxed_in": "r²SCAN", "starting_structure": "a calculated one, made by putting other elements into a structure from the Materials Project or the Crystallography Open Database and relaxing it with the learned potential PET-OMat"}, "ground_state": {"method": "r²SCAN", "program": "dft", "energy_above_hull_meV_per_atom": 55, "magnetic_order": "none"}, "notes_on_the_results": {"notes": ["The mean ε₁ first rises through zero at 1.98 eV, but with an ε₂ of 20 that is too damped to count as a plasmon. The lowest zero that is sharp, or has little loss, is the plasmon at 8.69 eV.", "Up to 8 eV, the mean ε₂ of the transitions between bands has local peaks of 24 at 2.4 eV and 12 at 3.5 eV. It is already over 1 at 0.3 eV, the lowest energy that is looked at, so no onset is given. A clear window, in which it stays under 1 just above the plasmon, is looked for only where the plasmon lies under 5 eV.", "Between 0.5 and 5 eV, a small sphere of it in water absorbs with its most prominent peak at 3.25 eV, where its cross-section for each volume is 40 μm² per μm³ and ε is −3.0 + 8.6i. By 5 eV that cross-section has risen further, to 74. The sphere's plasmon needs ε₁ near −3.5 and a small ε₂."]}, "run_times": {"this_property": ["r²SCAN single point with independent-particle optics (8 atoms, 8×8×8 k-mesh, 143 bands, k·p interpolation between the k-points): 43 s on 4 vCPUs (AMD EPYC)."]}}